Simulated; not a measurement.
{"formula": "Pd14ZnAs", "space_group": "Amm2", "property": "electric field gradients and quadrupole couplings", "method": {"name": "r²SCAN", "program": "dft", "known_error": "In our tests on 74 crystals, 83 quadrupole couplings of various elements lay typically 10% from the measured ones, and within 25% four times in five, though small ones can be far off."}, "notes": ["The gradients are for atoms at rest. Vzz is the tensor's principal value of largest size. A coupling is the size of eQVzz/h, for the isotope's tabulated quadrupole moment Q (Stone, IAEA, INDC(NDS)-0833, 2021). A site's number counts its element's sites in the structure's order."], "caution": "Some of these results are doubtful; see the notes after them.", "values": {"sites": {"Pd1": {"Vzz_1e21_V_per_m2": null}, "Pd2": {"Vzz_1e21_V_per_m2": null}, "Pd3": {"Vzz_1e21_V_per_m2": null}, "Pd4": {"Vzz_1e21_V_per_m2": null}, "Pd5": {"Vzz_1e21_V_per_m2": null}, "Pd6": {"Vzz_1e21_V_per_m2": null}, "Pd7": {"Vzz_1e21_V_per_m2": null}, "Zn": {"Vzz_1e21_V_per_m2": -3.26, "asymmetry": 0.75, "isotope": "67Zn", "quadrupole_coupling_size_MHz": 9.62, "highest_NQR_line_MHz": 2.65}, "As": {"Vzz_1e21_V_per_m2": -5.62, "asymmetry": 0.04, "Vzz_axis": "along a", "isotope": "75As", "quadrupole_coupling_size_MHz": 42.2, "highest_NQR_line_MHz": 21.1}}}, "structure": {"cell": {"a": 8.934, "b": 5.788, "c": 9.225}, "sites": [["Pd", "2a", 0, 0, 0], ["Pd", "2a", 0, 0, 0.4931], ["Pd", "4c", 0.2435, 0, 0.6806], ["Pd", "4c", 0.2468, 0, 0.1908], ["Pd", "4d", 0, 0.2471, 0.7501], ["Pd", "4e", 0.5, 0.2471, 0.6536], ["Pd", "8f", 0.2691, 0.2425, 0.9352], ["Zn", "2b", 0.5, 0, 0.3949], ["As", "2b", 0.5, 0, 0.8865]], "relaxed_in": "r²SCAN", "starting_structure": "a calculated one from the Alexandria database"}, "ground_state": {"method": "r²SCAN", "program": "dft", "energy_above_hull_meV_per_atom": 63, "magnetic_order": "none"}, "notes_on_the_results": {"notes": ["In 10²¹ V/m², Vzz comes out as −3.19 (asymmetry 0.67) at Pd1, −2.46 (asymmetry 0.28) at Pd2, −2.09 (asymmetry 0.51) at Pd3, +1.27 (asymmetry 0.18) at Pd4, +1.79 (asymmetry 0.86) at Pd5, +6.14 (asymmetry 0.51) at Pd6 and +5.08 (asymmetry 0.15) at Pd7. That isn't given as a value, since it's what is left of large parts that cancel, on which our codes have disagreed.", "By Löwdin's projections, As's p orbital along the axis of Vzz holds 1.14 electrons, and the two across it 1.12 each on average. These counts move charge from anions to cations, so they compare only between sites with like neighbours, and to about 0.03 electron. In our tests an imbalance of under 0.2 electron followed the gradient poorly.", "At Zn, a coarser mesh of k-points may change the gradient by up to a quarter, or by 0.04 × 10²¹ V/m² where it is small.", "Where the asymmetry is near 1, Vzz's sign and axis say little."]}, "run_times": {"this_property": ["r²SCAN single point with electric field gradients, 2 runs (16 atoms): 46 s (360 k-points) and 79 s (864 k-points) on 16 vCPUs (Intel Xeon).", "r²SCAN single point (16 atoms, 1,008 k-points): 2.1 min on 16 vCPUs (Intel Xeon).", "Together these used 67 vCPU-minutes."]}}